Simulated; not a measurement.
{"formula": "RbCuMoCl6", "space_group": "C2", "property": "effective masses", "method": {"name": "r²SCAN+U+rVV10 without spin–orbit coupling or phonons, as the bare bands' conductivity masses, averaged over each edge's carriers at 300 K", "program": "The DFT code and BoltzTraP2 26.3.1"}, "notes": ["A carrier's mass is the harmonic mean over directions.", "The distance to the next band is the least at one k-point, among the states within 0.1 eV of the edge.", "The moments are held in their order, which a real crystal may have lost at 300 K. Another order, even of nearly the same energy, can halve or double a heavy mass.", "Values are capped at 50 mₑ. A heavier mass is only rough, and the interpolation's noise can make it far too light.", "These masses can depend strongly on the U, and with the same U two codes differed by a quarter in one of our tests. Real carriers in such a crystal may hop as small polarons, which are left out.", "The remaining notes are on the crystal's structure and ground state.", "r²SCAN binds monovalent Cu in halides too weakly against divalent Cu and the metal, by 0.3 to 0.5 eV for each Cu atom in our tests against measurement. So it makes the real CuCl, CuBr and CuI unstable, and halides with less Cu too stable.", "r²SCAN+U+rVV10 can choose the wrong magnetic order, or give one to a crystal that really has none."], "caution": "Some of these results are doubtful; see the notes after them.", "values": {"electron_mass_mₑ": 21, "electron_masses_by_direction_mₑ": {"along b": 12, "at 8° from [101]": 19, "at 15° from [10−1]": "over 50"}, "electron_density_of_states_mass_mₑ": 11, "effective_density_of_conduction_states_at_300_K_per_cm3": 9.2e+20, "distance_to_the_next_conduction_band_of_its_spin_eV": 2.79, "hole_mass_mₑ": 12, "hole_masses_by_direction_mₑ": {"at 21° from [10−1]": 5.5, "at 14° from [101]": 24, "along b": "over 50"}, "hole_density_of_states_mass_mₑ": 7.9, "effective_density_of_valence_states_at_300_K_per_cm3": 5.6e+20, "distance_to_the_next_valence_band_of_its_spin_eV": 0.02}, "structure": {"cell": {"a": 6.512, "b": 10.592, "c": 7.324, "beta": 93.1}, "sites": [["Rb", "2a", 0, 0, 0], ["Cu", "2b", 0, 0.311, 0.5], ["Mo", "2b", 0, 0.6484, 0.5], ["Cl", "4c", 0.1345, 0.4686, 0.6902], ["Cl", "4c", 0.1696, 0.7958, 0.714], ["Cl", "4c", 0.1815, 0.1583, 0.6683]], "relaxed_in": "r²SCAN+U+rVV10 (U = 2.7 eV on Mo)", "starting_structure": "a calculated one from the Alexandria database"}, "ground_state": {"method": "r²SCAN+U+rVV10", "program": "dft", "energy_above_hull_meV_per_atom": 40, "magnetic_order": "antiferromagnetic"}, "notes_on_the_results": {"notes": ["Electrons: 11.8 mₑ along b, 18.7 at 8° from [101] and 170 at 15° from [10−1], with a harmonic mean of 20.9. Their density-of-states mass, with all bands and valleys, is 11.0 mₑ. At the edge's own wavevector, the next band of its spin lies 2.96 eV higher. Among the states within 0.1 eV of the edge, that vertical distance falls to about 2.79 eV.", "Holes: 5.46 mₑ at 21° from [10−1], 23.9 at 14° from [101] and 59 along b, with a harmonic mean of 12.4. Their density-of-states mass, with all bands and valleys, is 7.91 mₑ. At the edge's own wavevector, the next band of its spin lies 0.13 eV lower. Among the states within 0.1 eV of the edge, that vertical distance falls to about 0.02 eV.", "The gap of these bands, 0.85 eV, is well under HSE06's, 1.64, but HSE06 can overstate the gaps of such compounds, so either may be the nearer.", "The magnetic cell is twice as large as the crystal's primitive cell. That folds the bands, so the next band can be the same one, brought from another wavevector.", "The remaining notes are on the crystal's structure and ground state.", "The crystal's relaxation began in space group P312 with 9 atoms in the primitive cell, and didn't keep that symmetry.", "The gap in r²SCAN+U+rVV10 may be too narrow, but a U on Mo or W can also open a gap in a crystal that is really a metal."], "on_the_method": {"known_error": "We have no test on magnets or on bands as narrow as its electrons' and holes', whose masses depend strongly on the functional and the U, and whose real carriers often hop as small polarons."}}, "run_times": {"this_property": ["r²SCAN+U+rVV10 single point with band energies, 4 runs (18 atoms, 84 k-points, spin-polarised): from 36 s (bands at 42 k-points) to 3.3 min (bands at 320 k-points) on 16 vCPUs (Intel Xeon), summing to 8.0 min.", "BoltzTraP2, band interpolation and Boltzmann transport (18 atoms, 10 bands, 201 irreducible k-points): 2 s on 4 vCPUs (AMD EPYC).", "Together these used 2.1 vCPU-hours."]}}